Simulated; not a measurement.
{"formula": "CaIrIn4", "space_group": "Cmcm", "property": "Mössbauer parameters", "of": {"nucleus": "193Ir"}, "method": {"name": "r²SCAN", "program": "dft", "known_error": "These runs use's own PAW data, which differ from the ground state's."}, "notes": ["Spin–orbit coupling is left out, which can move the gradients at and beside Ir and In. In our tests it moved some heavy elements' by next to nothing, and Bi's in Bi₂Se₃ by over half.", "Where the asymmetry is near 1, the signs and Vzz's axis say little."], "caution": "The crystal's structure or ground state is in some doubt; see the notes after the results.", "structure": {"cell": {"a": 4.44, "b": 16.774, "c": 7.53}, "sites": [["Ca", "4c", 0, 0.3692, 0.25], ["Ir", "4c", 0, 0.7261, 0.25], ["In", "4a", 0, 0, 0], ["In", "4c", 0, 0.5663, 0.25], ["In", "8f", 0, 0.1842, 0.0478]], "relaxed_in": "r²SCAN", "starting_structure": "a calculated one from the Alexandria database"}, "values": {"sites": {"Ir": {"isomer_shift_mm_per_s": -0.04, "quadrupole_splitting_mm_per_s": -1.18, "Vzz_1e21_V_per_m2": -6.74, "asymmetry": 0.92, "Vzz_axis": "along b (towards a neighbouring In)"}}}, "ground_state": {"method": "r²SCAN", "program": "dft", "energy_above_hull_meV_per_atom": 24, "magnetic_order": "none"}, "notes_on_the_results": {"notes": ["The parameters are for atoms at rest. Velocities are for the γ ray of 73 keV. The splitting has the sign of eQVzz, for the ground level's tabulated quadrupole moment Q of +751 mb (Stone, IAEA, INDC(NDS)-0833, 2021).", "At Ir, a coarser mesh of k-points changes the quadrupole splitting by 0.08 mm/s.", "By Löwdin's projections in the DFT code, Ir's d orbitals hold 8.26 electrons, and dxy + dx²−y² − (dxz + dyz)/2 − dz² is +0.02, with z along the axis of Vzz. These counts move charge from anions to cations, so they compare only between sites with like neighbours, and to about 0.03 electron. A positive imbalance makes Vzz more positive, but uneven p orbitals, which aren't counted, often outweigh it.", "The isomer shift is against Ir metal, from the density at the nucleus by a straight line that is fitted to the measured shifts of 7 sites. So few sites make the known error itself unsure, and five of them are complex ions, which we calculated in salts of our own choice.", "The remaining notes are on the crystal's structure and ground state.", "The crystal lies 24 meV per atom above another structure of this formula, one from the Materials Project in space group Pmma."]}, "run_times": {"this_property": ["r²SCAN single point with electric field gradients (12 atoms, 756 k-points): 79 s on 4 vCPUs (Intel Xeon).", "r²SCAN single point with electric field gradients on a coarser k-mesh as a check (12 atoms, 360 k-points): 38 s on 4 vCPUs (Intel Xeon).", "r²SCAN single point (12 atoms, 360 k-points): 24 s on 16 vCPUs (Intel Xeon).", "Together these used 14 vCPU-minutes."]}}